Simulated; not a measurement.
{"formula": "Fe4Ta2O9", "space_group": "Cc", "property": "magnetic ground state among collinear orders", "method": {"name": "r²SCAN+U (U = 2.5 eV on Fe)", "program": "dft", "known_error": "On oxides and halides with a U in our tests, it told rightly whether a magnet has a net moment or is an antiferromagnet in 158 of 184, missed measured ordered moments by 0.3 μB on average, and gave an order to 10 of 11 that really have none. Its competing phases and elements may have used any of our builds. Put on one zero, their energies agreed within 0.13 meV per atom in nine of ten, but about one magnetic run in fifty ended in another state."}, "notes": ["The moments are spins alone, and a site's is that within a sphere whose radius is about 0.4 of its atom's shortest bond.", "A label such as Fe4 counts that element's sites, in the structure's order.", "The values with spin–orbit coupling rest on a further run, with no atom moved and the spins started along c. All the others leave it out.", "In our tests on oxides, the gap in r²SCAN with a U missed measured ones by 0.5 eV on average, and was about as often too wide as too narrow.", "With a U, an order of the d orbitals can distort a crystal far more than it really does."], "caution": "Some of these results are doubtful; see the notes after them.", "values": {"magnetic_order": "ferrimagnetic", "kind_of_order_is_decided_in_this_method": true, "net_moment_μB_per_formula_unit": 0.0, "site_moments_μB": {"Fe4": 3.43, "Fe2": -3.42, "Fe3": 3.39, "Fe1": -3.38, "O6": 0.04}, "with_spin_orbit": {"sizes_of_spin_moments_μB": {"Fe": 3.4}}, "without_it_on_the_same_k_points": {"sizes_of_spin_moments_μB": {"Fe": 3.41}}, "list_of_orders": [{"order": "spins opposed in all of the Fe1–Fe2 pairs at 2.94 Å, all of the Fe3–Fe4 pairs at 2.94 Å, none of the Fe2–Fe4 pairs at 3.03 Å and all of the Fe2–Fe3 pairs at 3.97 Å", "energy_meV_per_magnetic_atom": -11.2}, {"order": "the ground state's order (spins opposed in none of the Fe1–Fe2 pairs at 2.94 Å, none of the Fe3–Fe4 pairs at 2.94 Å, all of the Fe2–Fe4 pairs at 3.03 Å and all of the Fe2–Fe3 pairs at 3.97 Å)", "energy_meV_per_magnetic_atom": -10.8}, {"order": "spins opposed in half of the Fe1–Fe2 pairs at 2.94 Å, none of the Fe3–Fe4 pairs at 2.94 Å, half of the Fe2–Fe4 pairs at 3.03 Å and half of the Fe2–Fe3 pairs at 3.97 Å", "energy_meV_per_magnetic_atom": -10.2}, {"order": "parallel spins", "energy_meV_per_magnetic_atom": 0}]}, "structure": {"cell": {"a": 9.067, "b": 5.239, "c": 14.268, "beta": 90.21}, "sites": [["Fe", "4a", 0, 0.0046, 0], ["Fe", "4a", 0.0036, 0.0115, 0.294], ["Fe", "4a", 0.3333, 0.0056, 0.116], ["Fe", "4a", 0.3354, 0.0157, 0.3223], ["Ta", "4a", 0.1636, 0.4914, 0.9515], ["Ta", "4a", 0.1693, 0.482, 0.6651], ["O", "4a", 0.0029, 0.3289, 0.7235], ["O", "4a", 0.0066, 0.3293, 0.3891], ["O", "4a", 0.02, 0.3683, 0.0603], ["O", "4a", 0.1559, 0.1676, 0.8943], ["O", "4a", 0.1615, 0.2082, 0.5555], ["O", "4a", 0.1873, 0.1879, 0.2224], ["O", "4a", 0.3029, 0.3684, 0.059], ["O", "4a", 0.3255, 0.3039, 0.7228], ["O", "4a", 0.3368, 0.3679, 0.3972]], "relaxed_in": "r²SCAN+U (U = 2.5 eV on Fe)", "starting_structure": "a calculated one from the Materials Project"}, "ground_state": {"method": "r²SCAN+U", "program": "dft", "energy_above_hull_meV_per_atom": 3}, "notes_on_the_results": {"notes": ["By their coarse meshes of k-points, the list's energies can be several meV off.", "The crystal's relaxation began in space group P-3c1 with 30 atoms in the primitive cell, and didn't keep that symmetry.", "The lowest calculated mixture of competing phases rests on the fitted energy of Fe, with which that metal's compounds are usually off by 0.1 eV for each of its atoms, and seldom by over 0.3. Alloys and other metal-rich compounds of Fe are left out in r²SCAN+U, and one of them might lower the mixture.", "Its opposed Fe moments are equal, as in an antiferromagnet, and it counts as ferrimagnetic only because no symmetry relates their sites. Spins are parallel out to 2.94 Å, and opposed in all of the Fe2–Fe4 pairs at 3.04 Å and in all at 3.08 Å.", "This is the lowest state found from 67 collinear starts. The list's distances and energies, per Fe, are from rougher runs with fewer k-points, on the structure relaxed from parallel spins. With the two compared states relaxed and with the full k-points, this state lies 11.4 meV per Fe below parallel spins. The order that is lowest in the list ends 0.2 meV per Fe above this one. The list leaves out further states, from −10.1 up.", "The electrons with a U may settle in several states, and this is the lowest that a search found in this cell. The orbitals with a U have less symmetry than the starting structure, and the atoms were free to follow. A run that starts from free atoms' orbitals, with high parallel spins, ends instead in a metal. That lies 188 meV per atom above the lowest state that a search of the orbitals finds, with both on a starting guess that a learned potential had relaxed and DFT hadn't."]}}